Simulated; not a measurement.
{"material": "amorphous Al₀.₈Si₀.₂O₁.₃₇N₀.₁₅ on GaAs", "family": "amorphous insulators on silicon, germanium and other cubic channels", "design": {"channel": "GaAs", "host": "Al", "guest": "Si", "share": 0.2, "nitrogen": 0.1}, "what": "one cell of amorphous Al₀.₈Si₀.₂O₁.₃₇N₀.₁₅", "formula": "Al40N8O68Si10", "method": "Quenched from the melt with the learned potential PET-MAD, which also gave the vibrations, and relaxed with its cell in r²SCAN (our DFT code). The gap with vibrations is from one snapshot, so its difference from the gap at rest is noisy. A gap is at Γ. It passes over one filled level for every 20 anions, and up to as many empty ones that are spread over fewer than ten atoms. Our DFT code is version 0.2.0, and VASP is version 6.6.1, in our patched build r10. PET-MAD gives forces in two ways, as the gradient of its energy and by a quicker direct prediction, which needn't agree with it. This cell was quenched with the gradient, and the glasses in the method's own check against measurements with the direct forces. The optical permittivity is from r²SCAN in VASP.", "check_against_measurements": {"summary": "This method failed its check, against internal photoemission from one group on 12 channels and photoemission from seven groups on silicon. Between channels, a change in the insulator's conduction edge over the channel's valence edge was 0.68 eV off (root mean square), where 0.5 was allowed and predicting no change gives 0.70. A change of insulator was 0.69 eV off for electrons, against 0.64, and 0.87 for holes, against 0.92. Without silica, both were about twice as far off as predicting no change. Against internal photoemission, the conduction edges of insulators other than silica lay 0.5 eV too low on silicon, on average, and 0.5 eV too high on germanium. Barriers for holes were 0.7 eV too high on average, and Al₂O₃'s and HfO₂'s on silicon 0.9 to 2.3 eV too high. Nine of the alloy channels weren't compared, SiGe among them. The channel's gap, which the barrier for electrons subtracts, is unchecked, as are the density, the permittivity and the bonds.", "properties": {}}, "caveats": ["By our own rule, a cell is partly crystallised if its cations' strongest Bragg peak is over half a perfect crystal's. Glassy ones have 0.15 to 0.4 of it, and some lie between.", "The hybrid's gaps of these glasses can miss those of real films by about 2 eV either way. Silica's is 9.9 eV against a measured 8.9 (Afanas'ev and Stesmans, 2000)."], "quench_ps": 13.8, "partly_crystallised": false, "density_g_cm3": 2.754, "optical_permittivity_zz": 2.654, "gap_ev": {"r2scan": 3.802, "hse06": 4.79, "dielectric_dependent_pbe0": 6.705, "dielectric_dependent_pbe0_with_vibrations": 6.631}, "cations": {"Al": {"anions_around": 4.4, "median_bond_angstrom": 1.82}, "Si": {"anions_around": 4.0, "median_bond_angstrom": 1.639}}, "largest_force_left_ev_angstrom": 0.043, "structure_from_learned_potential": {"lattice_angstrom": [[11.597, 0.0, 0.0], [0.0, 11.597, 0.0], [0.0, 0.0, 11.597]], "sites_fractional": [["O", 0.8006, 0.8632, 0.0735], ["O", 0.1729, 0.2582, 0.8802], ["Si", 0.5852, 0.3499, 0.302], ["O", 0.4562, 0.6744, 0.2117], ["Al", 0.8929, 0.1901, 0.0069], ["Si", 0.1041, 0.2106, 0.2176], ["O", 0.9369, 0.3299, 0.943], ["Al", 0.4002, 0.4937, 0.755], ["Al", 0.6311, 0.2103, 0.0687], ["O", 0.3302, 0.6082, 0.8265], ["O", 0.9688, 0.2096, 0.1839], ["O", 0.3965, 0.5951, 0.416], ["Al", 0.329, 0.7536, 0.1552], ["Al", 0.5861, 0.7224, 0.1481], ["O", 0.034, 0.5607, 0.5682], ["Al", 0.9062, 0.1181, 0.5554], ["O", 0.2064, 0.9969, 0.9666], ["Si", 0.4127, 0.8832, 0.7829], ["N", 0.4048, 0.0738, 0.296], ["Al", 0.74, 0.6016, 0.036], ["O", 0.2822, 0.8372, 0.8111], ["O", 0.0921, 0.6812, 0.7434], ["O", 0.312, 0.4898, 0.2263], ["Al", 0.7158, 0.1943, 0.7836], ["O", 0.805, 0.4787, 0.5782], ["O", 0.1587, 0.0826, 0.1667], ["Al", 0.055, 0.3442, 0.8477], ["O", 0.8155, 0.2197, 0.6386], ["O", 0.5096, 0.2746, 0.3952], ["O", 0.3581, 0.1767, 0.9096], ["O", 0.4431, 0.9344, 0.6562], ["Al", 0.9931, 0.7968, 0.7247], ["Al", 0.1075, 0.593, 0.2303], ["O", 0.1289, 0.2073, 0.35], ["O", 0.5306, 0.4761, 0.2766], ["O", 0.3433, 0.359, 0.7715], ["Al", 0.8324, 0.1796, 0.2494], ["Al", 0.0881, 0.8059, 0.2558], ["O", 0.0678, 0.891, 0.6353], ["O", 0.0859, 0.4926, 0.867], ["N", 0.8768, 0.7428, 0.6185], ["O", 0.2211, 0.9748, 0.5283], ["Al", 0.5928, 0.0041, 0.6137], ["O", 0.7163, 0.3764, 0.3496], ["Al", 0.9557, 0.6737, 0.4936], ["O", 0.3251, 0.3994, 0.9952], ["O", 0.9946, 0.3747, 0.7108], ["O", 0.6652, 0.641, 0.7198], ["Al", 0.4677, 0.653, 0.9105], ["O", 0.6648, 0.8662, 0.6727], ["Al", 0.3354, 0.9015, 0.9857], ["O", 0.041, 0.769, 0.4152], ["Al", 0.1147, 0.4731, 0.4761], ["O", 0.0531, 0.8847, 0.1116], ["Al", 0.7985, 0.6103, 0.6682], ["Al", 0.9316, 0.8914, 0.0085], ["O", 0.4926, 0.0745, 0.5152], ["O", 0.5789, 0.2849, 0.1831], ["O", 0.8462, 0.6107, 0.398], ["O", 0.6096, 0.0985, 0.7327], ["O", 0.883, 0.5495, 0.7784], ["N", 0.3461, 0.913, 0.1458], ["O", 0.5168, 0.5068, 0.8579], ["Al", 0.4822, 0.9986, 0.1758], ["Al", 0.3483, 0.0408, 0.5822], ["N", 0.4444, 0.9653, 0.8932], ["O", 0.8282, 0.1378, 0.8705], ["Al", 0.2671, 0.0001, 0.2591], ["Si", 0.4935, 0.5959, 0.5188], ["O", 0.4977, 0.7622, 0.7927], ["N", 0.2078, 0.7102, 0.2324], ["O", 0.144, 0.934, 0.3258], ["Si", 0.5894, 0.7489, 0.6827], ["Si", 0.7403, 0.9125, 0.1906], ["O", 0.1767, 0.2947, 0.1414], ["Al", 0.8107, 0.8955, 0.5986], ["Al", 0.8414, 0.6942, 0.2705], ["Al", 0.5022, 0.1103, 0.9074], ["N", 0.7538, 0.0428, 0.2439], ["O", 0.0616, 0.1393, 0.5671], ["O", 0.0763, 0.5019, 0.3416], ["O", 0.445, 0.5149, 0.6178], ["Si", 0.1002, 0.0097, 0.0605], ["O", 0.8909, 0.5804, 0.9969], ["O", 0.6006, 0.6715, 0.0043], ["Al", 0.804, 0.0033, 0.3887], ["Al", 0.1333, 0.0289, 0.6539], ["O", 0.3764, 0.7421, 0.005], ["Al", 0.9333, 0.0317, 0.8237], ["Al", 0.2184, 0.1063, 0.851], ["O", 0.7144, 0.4633, 0.9816], ["O", 0.5989, 0.874, 0.1789], ["O", 0.1246, 0.712, 0.9622], ["Si", 0.4358, 0.1564, 0.4113], ["O", 0.94, 0.87, 0.8552], ["N", 0.6013, 0.2421, 0.912], ["O", 0.8732, 0.0098, 0.6808], ["O", 0.9264, 0.9605, 0.4758], ["O", 0.2713, 0.0814, 0.7103], ["O", 0.6179, 0.5639, 0.4699], ["O", 0.0758, 0.0731, 0.7904], ["O", 0.1151, 0.513, 0.1005], ["Al", 0.0313, 0.5378, 0.7254], ["Al", 0.847, 0.3623, 0.6679], ["Al", 0.8474, 0.4534, 0.9024], ["O", 0.7229, 0.65, 0.1809], ["Al", 0.7447, 0.4973, 0.4374], ["O", 0.9796, 0.6907, 0.2109], ["O", 0.7945, 0.8363, 0.3006], ["O", 0.5113, 0.727, 0.5696], ["O", 0.3176, 0.1757, 0.4921], ["N", 0.9759, 0.0516, 0.9987], ["O", 0.8566, 0.1548, 0.4051], ["O", 0.7118, 0.9806, 0.5088], ["Al", 0.0489, 0.5875, 0.988], ["Al", 0.2392, 0.4235, 0.1147], ["O", 0.7787, 0.2197, 0.102], ["O", 0.5452, 0.083, 0.0643], ["Al", 0.0871, 0.9068, 0.473], ["Al", 0.6174, 0.3958, 0.8846], ["Al", 0.1704, 0.2225, 0.491], ["Al", 0.212, 0.7037, 0.841], ["Si", 0.4172, 0.5539, 0.2847], ["Si", 0.3099, 0.3086, 0.8941], ["O", 0.7482, 0.367, 0.7901], ["O", 0.1755, 0.3615, 0.5399]]}, "structure_after_r2scan": {"lattice_angstrom": [[11.229, 0.045, 0.244], [0.045, 11.841, -0.062], [0.244, -0.062, 11.618]], "sites_fractional": [["O", 0.8251, 0.8459, 0.0701], ["O", 0.1683, 0.2527, 0.882], ["Si", 0.5844, 0.3585, 0.2981], ["O", 0.4593, 0.6863, 0.216], ["Al", 0.8822, 0.1919, 0.9942], ["Si", 0.1134, 0.2049, 0.2305], ["O", 0.9276, 0.3304, 0.9363], ["Al", 0.3848, 0.503, 0.7696], ["Al", 0.626, 0.2168, 0.0657], ["O", 0.3163, 0.6113, 0.857], ["O", 0.9748, 0.2235, 0.2221], ["O", 0.39, 0.6035, 0.4186], ["Al", 0.3356, 0.7729, 0.1616], ["Al", 0.5904, 0.7341, 0.1453], ["O", 0.0462, 0.5592, 0.5736], ["Al", 0.8982, 0.1095, 0.5586], ["O", 0.2077, 0.995, 0.9631], ["Si", 0.4067, 0.8818, 0.7802], ["N", 0.4178, 0.0812, 0.3027], ["Al", 0.7305, 0.5909, 0.0421], ["O", 0.2719, 0.8353, 0.8003], ["O", 0.0946, 0.6785, 0.7474], ["O", 0.3085, 0.5066, 0.2272], ["Al", 0.7123, 0.1962, 0.7807], ["O", 0.8134, 0.4749, 0.5728], ["O", 0.1617, 0.0931, 0.1517], ["Al", 0.0542, 0.3419, 0.8432], ["O", 0.8113, 0.2186, 0.6427], ["O", 0.5164, 0.2819, 0.3981], ["O", 0.3597, 0.1721, 0.897], ["O", 0.444, 0.9304, 0.6517], ["Al", 0.9985, 0.7929, 0.7153], ["Al", 0.1125, 0.6028, 0.2272], ["O", 0.1671, 0.1507, 0.3447], ["O", 0.5305, 0.485, 0.2759], ["O", 0.337, 0.3657, 0.7758], ["Al", 0.8316, 0.1767, 0.2548], ["Al", 0.0875, 0.8134, 0.2511], ["O", 0.0763, 0.8858, 0.6263], ["O", 0.088, 0.488, 0.8675], ["N", 0.8847, 0.7374, 0.6112], ["O", 0.2261, 0.9836, 0.5163], ["Al", 0.5945, 0.9988, 0.6192], ["O", 0.7208, 0.3822, 0.3389], ["Al", 0.9697, 0.6617, 0.478], ["O", 0.3248, 0.3814, 0.0017], ["O", 0.9993, 0.3756, 0.7078], ["O", 0.6649, 0.6376, 0.7147], ["Al", 0.4646, 0.6609, 0.9149], ["O", 0.6671, 0.8619, 0.6782], ["Al", 0.3449, 0.9181, 0.998], ["O", 0.0406, 0.7732, 0.4072], ["Al", 0.1133, 0.4732, 0.4685], ["O", 0.0591, 0.892, 0.109], ["Al", 0.8053, 0.6078, 0.6636], ["Al", 0.9688, 0.8237, 0.0016], ["O", 0.5052, 0.0801, 0.5193], ["O", 0.5679, 0.2954, 0.1791], ["O", 0.8357, 0.6134, 0.3977], ["O", 0.6033, 0.0949, 0.7412], ["O", 0.8821, 0.5507, 0.7787], ["N", 0.3524, 0.9283, 0.155], ["O", 0.511, 0.5131, 0.8578], ["Al", 0.4934, 0.0072, 0.1788], ["Al", 0.3551, 0.041, 0.5789], ["N", 0.4468, 0.964, 0.8861], ["O", 0.8187, 0.1344, 0.8674], ["Al", 0.2643, 0.024, 0.2705], ["Si", 0.4801, 0.5966, 0.5262], ["O", 0.4899, 0.7587, 0.7886], ["N", 0.2089, 0.7182, 0.2243], ["O", 0.1419, 0.9365, 0.3193], ["Si", 0.5915, 0.7461, 0.6803], ["Si", 0.7592, 0.909, 0.1817], ["O", 0.1892, 0.3091, 0.1934], ["Al", 0.8163, 0.8888, 0.5962], ["Al", 0.8375, 0.6945, 0.2704], ["Al", 0.5101, 0.1064, 0.8934], ["N", 0.7702, 0.0362, 0.2381], ["O", 0.0572, 0.1348, 0.5682], ["O", 0.0634, 0.5464, 0.3579], ["O", 0.4032, 0.5425, 0.6297], ["Si", 0.0925, 0.0175, 0.0565], ["O", 0.8836, 0.5677, 0.9996], ["O", 0.5992, 0.6723, 0.005], ["Al", 0.8052, 0.9957, 0.3859], ["Al", 0.1321, 0.0246, 0.6504], ["O", 0.3761, 0.7607, 0.0081], ["Al", 0.929, 0.0227, 0.8346], ["Al", 0.2147, 0.1007, 0.8483], ["O", 0.7014, 0.4596, 0.9828], ["O", 0.6104, 0.8805, 0.1696], ["O", 0.0843, 0.7128, 0.9664], ["Si", 0.4481, 0.1621, 0.4171], ["O", 0.9524, 0.8643, 0.8525], ["N", 0.5974, 0.2467, 0.9092], ["O", 0.8697, 0.0029, 0.6842], ["O", 0.9289, 0.9594, 0.4757], ["O", 0.2722, 0.0763, 0.7068], ["O", 0.6006, 0.5318, 0.4887], ["O", 0.0727, 0.0663, 0.7873], ["O", 0.1166, 0.5108, 0.1042], ["Al", 0.0357, 0.5377, 0.7279], ["Al", 0.8491, 0.3599, 0.6623], ["Al", 0.838, 0.4514, 0.8961], ["O", 0.7185, 0.651, 0.1822], ["Al", 0.7411, 0.4943, 0.4384], ["O", 0.9787, 0.6942, 0.2006], ["O", 0.7971, 0.8363, 0.2989], ["O", 0.5214, 0.7248, 0.563], ["O", 0.3272, 0.1816, 0.5041], ["N", 0.9766, 0.0693, 0.9958], ["O", 0.8429, 0.1464, 0.4129], ["O", 0.7112, 0.9684, 0.5098], ["Al", 0.0414, 0.5716, 0.9928], ["Al", 0.2447, 0.4221, 0.1246], ["O", 0.7781, 0.2207, 0.1073], ["O", 0.5494, 0.0861, 0.0583], ["Al", 0.0893, 0.9062, 0.4662], ["Al", 0.6072, 0.3974, 0.8827], ["Al", 0.1731, 0.2023, 0.4848], ["Al", 0.2017, 0.7126, 0.8496], ["Si", 0.4169, 0.5676, 0.2856], ["Si", 0.309, 0.3008, 0.8933], ["O", 0.7453, 0.3726, 0.7859], ["O", 0.1537, 0.3437, 0.4891]]}, "run_times": ["r²SCAN and HSE06 on the channel's crystal in our DFT code (8 atoms): 46 s on 16 vCPUs (Intel Xeon).", "melt and quench of the insulator on the channel with PET-MAD, 10 runs (251 atoms): 688 to 3,510 s each on 16 vCPUs (AMD EPYC, Intel Xeon).", "r²SCAN relaxation of the stack in our DFT code, 10 runs (251 atoms): 150 to 389 s each on 16 vCPUs (AMD EPYC, Intel Xeon).", "melt, quench and vibrations of the glass with PET-MAD, on its energy's gradient, 6 runs (126 atoms): 3,563 to 4,155 s each on 4 vCPUs (AMD EPYC).", "r²SCAN relaxation of the glass in our DFT code, 6 runs (126 atoms): 113 to 587 s each on 16 vCPUs (AMD EPYC, Intel Xeon).", "levels of the glass in our DFT code, once with HSE06 and twice with dielectric-dependent PBE0, 6 runs (126 atoms): 143 to 424 s each on 16 vCPUs (AMD EPYC, Intel Xeon)."]}